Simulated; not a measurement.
{"formula": "Li4RhSnO6", "space_group": "C2", "property": "band gap", "method": {"name": "HSE06, without phonons or spin–orbit coupling", "program": "dft", "known_error": "In our one test on a magnet of a 4d or 5d metal HSE06's gap was about 2 eV wider than the measured one, and in 44 magnetic insulators of 3d metals it missed by 0.7 eV on average."}, "notes": ["Whether the gap is direct is judged in the zone of the magnetic cell, which is twice as large as the crystal's primitive cell and folds its bands.", "HSE06 with spin–orbit coupling isn't set up here for magnets.", "Spin–orbit coupling, which is left out, may change this gap.", "An atomic sphere holds only a third to three quarters of a 4d or 5d ion's spin.", "The remaining notes are on the crystal's structure and ground state.", "The magnetic orders were compared without spin–orbit coupling, which is strong on Rh, and can change which is lowest.", "r²SCAN can choose the wrong magnetic order, or give one to a crystal that really has none."], "caution": "Some of these results are doubtful; see the notes after them.", "values": {"band_gap_eV": 1.83, "gap_type": "indirect", "least_direct_gap_eV": 1.87, "band_gap_with_spin_orbit_eV": null, "sizes_of_the_largest_moments_within_atomic_spheres_μB": {"Rh": 0.58, "O": 0.11}}, "structure": {"cell": {"a": 5.222, "b": 9.022, "c": 5.132, "beta": 109.36}, "sites": [["Li", "2a", 0, 0, 0], ["Li", "2a", 0, 0.3035, 0], ["Li", "2a", 0, 0.6204, 0], ["Li", "2b", 0, 0.4769, 0.5], ["Rh", "2b", 0, 0.1422, 0.5], ["Sn", "2b", 0, 0.8056, 0.5], ["O", "4c", 0.2265, 0.9766, 0.7336], ["O", "4c", 0.247, 0.1462, 0.2627], ["O", "4c", 0.241, 0.2922, 0.7324]], "relaxed_in": "r²SCAN", "starting_structure": "a calculated one from the Open Quantum Materials Database"}, "ground_state": {"method": "r²SCAN", "program": "dft", "energy_above_hull_meV_per_atom": 12, "band_gap_eV": 0.33, "band_gap_with_spin_orbit_eV": 0.32, "magnetic_order": "antiferromagnetic"}, "notes_on_the_results": {"notes": ["HSE06 can hold up moments and open a false gap in a compound of a 4d or 5d metal that is really a metal, as many ruthenates and molybdates are."]}, "run_times": {"this_property": ["HSE06 single point with band energies (24 atoms, 32 k-points, bands at 6 k-points, spin-polarised): 1.8 min on 16 vCPUs (Intel Xeon)."]}}